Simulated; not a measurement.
{"material": "amorphous Hf₅₂Sc₄₈ oxynitride with 50% N", "nominal_atomic_percent": {"Hf": 21.59, "N": 29.24, "O": 29.24, "Sc": 19.93}, "how_its_cells_were_made": "The learned potential PET-MAD-S 1.6 cooled 6 melts of about 100 atoms (starting temperature 4300 to 4500 K) at 96 to 290 K/ps, with its pressure corrected to DFT's, to 45% of their starting temperature, and then to 300 K in a few ps. VASP, in r²SCAN+rVV10 without spin, then relaxed each glass's atoms and volume at 0 K. Springs kept the hot anions from pairing. So fast a quench leaves more disorder than a real glass has, and the composition may really crystallise or unmix.", "cells": 6, "density": {"method": "The volume that VASP's r²SCAN+rVV10 gave after the learned potential's quench.", "known_error": "It was 4% from the measured density (root mean square) in 45 oxide glasses and dense films.", "g_per_cm3": 7.3}, "thermal_conductivity": {"method": "Calculated by the harmonic theory of Allen and Feldman, in r²SCAN+rVV10 without spin, by our plane-wave PAW DFT code. That relaxed each cell's atoms again at its volume, to 0.003 eV/Å, and found its force constants by perturbation theory, at 500 eV and Γ. They were interpolated to 4×4×4 wavevectors, with the long-ranged forces of the Born charges. A mode's diffusivity sums its couplings to the others by the heat flux, and we gave that sum's delta function a Gaussian's standard deviation of 1.1 to 1.2 meV, which is four spacings of the lower half of the modes. The modes have Bose–Einstein statistics, and the structure is frozen at every temperature. Anharmonicity, the long free paths of sound waves, any electrons' heat and a film's interfaces are left out.", "known_error": "It usually reads low, and it failed its check on films. For about 55 bulk oxide glasses at room temperature, it gave a median 0.8 of the measured value, and 0.65 to 1.1 for eight in ten. About a quarter of those were measured as diffusivities, which we multiplied by our own heat capacities. For 19 oxide and nitride films the median was 0.8 too, but that range was 0.5 to 1.6, and it predicted the changes between one laboratory's films no better than assuming none. In–Zn and In–Ga–Zn oxides read 0.45 to 0.75, and no oxide of Hf or Zr could be checked. Other temperatures are nearly unchecked, and the cold values can be much lower still, as Si₃N₄'s was at 100 K.", "numerical_tests": "In tests on three to fourteen oxide cells each, other k-points, a higher cutoff or HSE06 moved the value at 300 K by under 2%. Twice the atoms moved Al₂O₃'s by 2%, and SiO₂'s by −1 ± 8%. VASP's force constants, with our own sum, agreed within 3% in two cells.", "cautions": ["Some of these results are doubtful; see the notes after them."], "at_300_k_w_per_m_k": 0.853, "its_standard_error_over_the_cells": 0.01, "by_cell_at_300_k_w_per_m_k": {"1": 0.838, "2": 0.829, "3": 0.831, "4": 0.846, "5": 0.89, "6": 0.885}, "thermal_diffusivity_at_300_k_mm2_per_s": 0.348, "by_temperature_w_per_m_k": {"100 K": 0.406, "150 K": 0.572, "200 K": 0.698, "250 K": 0.788, "300 K": 0.853, "400 K": 0.933, "500 K": 0.978, "600 K": 1.0}, "notes_on_the_results": {"cautions": ["In cells 4 and 5, the Bragg reflections are near or over our limit for a glass, so there may be some crystalline order."]}}, "minimum_thermal_conductivity": {"method": "Cahill and Pohl's formula, for comparison, with the speeds of sound from Voigt's averages of VASP's r²SCAN+rVV10 elastic constants. For those a learned potential proposed how the ions follow a strain.", "known_error": "For about 75 oxides and nitrides, the value at 300 K was a median 1.0 times the measured one, and 0.7 to 1.6 for eight in ten. Such cells' Young's moduli average about a fifth under the measured ones, so the speeds are probably a tenth low.", "longitudinal_and_transverse_speeds_km_per_s": [5.49, 2.84], "at_300_k_w_per_m_k": 1.0, "at_high_temperature_w_per_m_k": 1.1}, "thermodynamics": {"method": "Our harmonic sums over the same r²SCAN+rVV10 modes of our DFT code, at constant volume.", "known_error": "They weren't checked against measurements. They leave out anharmonicity, expansion, the glass transition and the configurational entropy.", "heat_capacity_j_per_g_k": {"100 K": 0.134, "150 K": 0.206, "200 K": 0.263, "250 K": 0.305, "300 K": 0.336, "400 K": 0.374, "500 K": 0.396, "600 K": 0.409}, "vibrational_entropy_at_300_k_j_per_k_and_mole_of_atoms": 19.5, "zero_point_energy_mev_per_atom": 68.1}, "vibrations": {"method": "Our sums over the same harmonic r²SCAN+rVV10 modes and Allen–Feldman diffusivities of our DFT code, with the cells pooled. A participation ratio is 1 where all atoms share a mode's energy equally.", "known_error": "They weren't checked against measurements. In four cells of various glasses, VASP's wavenumbers agreed within about 5 cm⁻¹ (root mean square). So small a cell describes the lowest band poorly, and overstates a localised mode's participation ratio.", "columns": ["per cent of the modes", "their mean diffusivity in mm²/s", "per cent of the conductivity at 300 K", "their mean participation ratio at Γ", "per cent of the infrared intensity at Γ, by the Born charges of every cell"], "by_wavenumber_per_cm": {"0 to 50": [1.3, 1.111, 5.6, 0.2, 0.1], "50 to 100": [7.0, 0.54, 14.1, 0.22, 0.9], "100 to 150": [9.9, 0.378, 13.8, 0.23, 1.4], "150 to 200": [8.4, 0.336, 10.1, 0.31, 2.3], "200 to 250": [7.9, 0.315, 8.6, 0.33, 5.4], "250 to 300": [7.6, 0.307, 7.7, 0.34, 8.7], "300 to 350": [7.9, 0.305, 7.5, 0.35, 12.9], "350 to 400": [7.9, 0.306, 7.0, 0.36, 15.2], "400 to 450": [7.8, 0.307, 6.5, 0.33, 13.6], "450 to 500": [7.0, 0.299, 5.3, 0.31, 12.5], "500 to 550": [6.5, 0.289, 4.3, 0.3, 10.2], "550 to 600": [5.6, 0.287, 3.3, 0.28, 7.0], "600 to 650": [4.2, 0.299, 2.4, 0.26, 3.0], "650 to 700": [3.7, 0.291, 1.8, 0.23, 2.4], "700 to 750": [3.0, 0.252, 1.2, 0.18, 1.9], "750 to 800": [2.6, 0.174, 0.6, 0.11, 1.5], "800 to 850": [1.4, 0.089, 0.1, 0.06, 0.9], "850 to 900": [0.1, 0.027, 0.0, 0.02, 0.1], "900 to 950": [0.1, 0.023, 0.0, 0.01, 0.1]}}, "dielectric_response": {"method": "Perturbation theory in r²SCAN+rVV10 by our DFT code, on a shifted 2×2×2 mesh, with the ions' part from the harmonic modes at Γ. One soft mode can dominate that part in a cell, so these are medians over every cell.", "known_error": "These weren't themselves checked against measurements. In 356 oxide cells both constants were a median 2% above those of a method in VASP, whose static constant erred by about 25% against measured oxides. That one was 1.6 to 1.8 times too high for five of nine films with much La or Zr, and only 0.4 to 0.6 of the four highest measured constants, those of Nb₂O₅, SrTa₂O₆, LaLuO₃ and a bismuth borate.", "electronic_dielectric_constant": 5.95, "static_dielectric_constant": 25.2, "mean_born_charges_e": {"Hf": 4.69, "N": -3.28, "O": -2.7, "Sc": 3.73}}, "notes_on_the_results": {"remarks": ["3 of the 6 melts showed Bragg peaks at first, and ended amorphous only when cooled again, faster."]}, "run_times": ["r²SCAN+rVV10 relaxation, perturbation theory with a field and Allen–Feldman sums in our DFT code, 6 runs (99 to 101 atoms): 731 to 839 s each on 16 vCPUs (AMD EPYC)."]}